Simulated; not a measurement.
{"property": "migration barrier of a dopant or an impurity", "host": "HfO2", "host_structure": "monoclinic", "guest": "As", "defect": "interstitial As", "charge": -1, "unpaired_electrons": 0, "choice_of_charge": "A rough first look in r²SCAN tried the charges +5, +3, +1 and −1. This one was taken as the lowest of those over part of the gap. It needn't be the stable one at a given Fermi level.", "definition": "The highest point of the lowest path that was found on which the guest can travel without end in at least one direction, counted from the defect's lowest form (a form is a relaxed local minimum), at a fixed charge and spin. As for diffusion in equilibrium, the path needn't pass through that form, though a guest that starts there has to get out of it first. The guest may take a host atom's site while that atom stays beside it (within 3.3 Å for the lowest form, unless the path has a lower one, and about 4.7 Å on the way, or 0.3 Å more in the larger cell). It leaves out the energy to form the defect, and any trapping at others.", "method": "Plane-wave PAW DFT in our DFT code, on the host's r²SCAN lattice, with the supercell fixed and all atoms free. Forms were relaxed from many starts and joined by climbing-image elastic bands, in r²SCAN at 420 eV, in 96 sites with one mean-value k-point. The search then went on from its low forms and hops in 240 sites with the Γ point. In all it took 240 relaxations and 168 bands in r²SCAN. r²SCAN's barrier is from single points on the deciding structures, at 520 eV with one mean-value k-point. HSE06's adds to each of those the change from r²SCAN to HSE06 in the 96-site cell, where both relaxed the forms and the bands. HSE06 had no search of its own. The barrier has no spin polarisation. Single points at 420 eV, with the searches' k-points, then tested the lowest form and the highest saddle against r²SCAN's triplet and, if that lay under 2.5 eV above, against a start with opposite spins. Warnings about magnetism can come from those. A charged cell has a uniform background, and no correction, which would nearly cancel in a barrier. There is no zero-point, thermal, spin–orbit or added dispersion term.", "known_errors": "Against measured barriers of interstitials, r²SCAN missed 13 in covalent semiconductors, mostly silicon, by 0.11 eV on average (at worst 0.75 too low); 5 of H, Li and He in TiO₂, SnO₂ and In₂O₃ by 0.42 eV on average (at worst 1.15 too low); and 10 loosely measured ones, most in nitrides, by 0.43 eV on average (at worst 1.15 too low). HSE06 did about as well. None was of a halogen or in HfO₂, ZrO₂ or Al₂O₃, and a measured barrier can include trapping or be along a harder direction. The search can miss a lower form or path. A second one, with other random starts and twice the effort, moved 3 of 97 barriers by over 0.1 eV. VASP, on the same structures, came within 0.02 eV of 18 r²SCAN barriers of closed-shell defects in hosts with a gap, on average, and 0.11 at worst.", "migration_barrier_eV": {"r2SCAN": 1.73, "HSE06": 1.75}, "r2SCAN_barrier_is_for_travel": "within the (1 0 0) plane", "directions": {"about": "These are r²SCAN's as relaxed, and those by extent count from form A. Directions and planes are in the conventional cell, and stand for their equivalents, which together may span more dimensions than one path does. All but the lowest had a lighter search, and so are upper bounds.", "r2SCAN_barriers_by_extent_of_travel_eV": {"within the (1 0 0) plane": 1.73, "in all three dimensions": 2.64}}, "path": {"about": "Structures and energies here are r²SCAN's as relaxed, before the final single points, and energies count from form A. A letter stands for all of a form's copies by symmetry, and a hop may be taken either way. Up to five of the lowest forms are listed, with those on the path. Other atoms than those named may lie well off their sites.", "forms": {"A": {"r2SCAN_energy_eV": 0.0, "is": "As between the sites. Nearest to the guest are 1 O at 1.92 Å."}, "B": {"r2SCAN_energy_eV": 0.18, "is": "As between the sites. Nearest to the guest are 1 O at 1.99 Å and 1 O at 2.30 Å."}, "C": {"r2SCAN_energy_eV": 0.28, "is": "As between the sites. Nearest to the guest are 2 O at 2.07 to 2.16 Å and 2 Hf at 2.44 to 2.48 Å."}, "D": {"r2SCAN_energy_eV": 0.95, "is": "As 0.5 Å from a site of O, with a displaced O atom 1.9 Å from it. Nearest to the guest are 1 O at 1.85 Å."}, "E": {"r2SCAN_energy_eV": 1.14, "is": "As between the sites, with a displaced O atom 1.9 Å from it. Nearest to the guest are 1 O at 1.95 Å, 1 O at 2.34 Å and 1 Hf at 2.41 Å."}}, "hops": [{"hop": 1, "between": ["E", "A"], "largest_moves": "As by 2.8 Å and O by 1.1 Å", "r2SCAN_energies_along_it_eV": [1.14, 1.4, 1.73, 1.64, 1.57, 1.06, 0.25, 0.0], "is_the_highest": true}, {"hop": 2, "between": ["A", "E"], "largest_moves": "As by 1.4 Å and O by 1.3 Å", "r2SCAN_energies_along_it_eV": [0.0, 0.18, 0.59, 0.94, 1.15, 1.14]}], "a_sequence_of_hops_that_repeats": [1, 2], "at_the_highest_saddle": "Nearest to the guest are 1 O at 1.90 Å and 1 Hf at 2.36 Å."}, "r2SCAN_as_relaxed_by_sites_in_the_supercell_eV": {"96": 1.78, "240": 1.73, "96, for the larger cell's form and saddle": 1.77}, "structures": {"about": "The cells are the host's r²SCAN ones. The atoms are those within 4.5 Å of the guest, in Å from it, as r²SCAN relaxed them. The saddle needn't lie beside the lowest form.", "space_group": "P2_1/c (14)", "conventional_cell_ang": [[5.114, 0.0, 0.0], [0.0, 5.182, 0.0], [-0.871, 0.0, 5.223]], "supercell_ang": [[-3.373, 10.363, -10.446], [3.373, 10.363, 10.446], [14.471, 0.0, 5.223]], "lowest_form": ["As 0.00 0.00 0.00", "O -0.74 1.43 1.05", "Hf -2.38 -0.26 0.58", "O 1.77 -1.37 -1.08", "O -1.23 -2.20 -0.04", "Hf 0.78 2.47 0.02", "Hf 0.24 0.16 2.68", "O 1.46 -1.61 1.61", "Hf 1.11 0.21 -2.48", "O 0.10 1.95 -2.02", "O 1.87 1.30 1.77", "O 2.42 1.27 -0.92", "Hf 2.85 -0.27 0.57", "O -0.59 -0.95 -2.77", "O -1.52 -0.87 2.45", "Hf 0.68 -2.99 0.16", "O -2.86 1.23 -0.86", "Hf -1.75 -2.48 -2.02", "O -0.94 3.58 -0.31", "O -3.35 -1.30 -1.07", "Hf -1.74 2.80 -2.10", "O -0.01 -3.53 -1.81", "O -3.35 1.25 1.78", "O -0.94 1.59 3.55", "O 1.39 3.83 1.51", "O -3.84 -1.46 1.56", "O -2.40 1.27 -3.47", "O 0.90 -1.30 4.14", "O 4.08 -1.79 -0.15", "O 1.85 3.94 -1.11"], "highest_saddle": ["As 0.00 0.00 0.00", "O 1.62 0.96 -0.19", "Hf -0.12 1.95 -1.31", "Hf -0.62 -1.57 1.77", "O -1.40 -2.10 -0.29", "O -2.02 0.67 -1.44", "Hf 2.27 -0.93 -0.78", "O -2.37 -0.42 1.33", "O 1.11 0.13 -2.55", "Hf 1.68 1.26 1.89", "O 0.94 -2.62 0.64", "O 0.10 0.04 2.98", "O 2.80 -0.45 1.31", "O 0.99 2.99 0.58", "Hf -3.04 -0.94 -0.67", "O 1.47 -2.43 -2.08", "O -1.32 3.28 -0.45", "O -1.73 2.28 2.19", "Hf -0.11 -3.50 -1.06", "O 3.54 0.37 -1.65", "O 1.53 2.88 -2.22", "Hf 0.35 -1.36 -3.75", "O -0.87 2.34 -3.16", "Hf -3.44 1.21 1.92", "O 0.57 -2.50 3.24", "Hf -0.59 3.84 1.51", "O -0.86 -2.83 -2.97", "O -1.76 -3.08 2.27", "O 0.58 2.75 3.14", "O -1.39 -0.28 -4.02", "Hf -2.61 1.20 -3.33", "O 3.88 -2.09 -0.37", "Hf 2.60 1.21 -3.42"]}, "warnings_in_any_run_including_those_set_aside": {"cutoff_below_recommended": "The cutoff of 420 eV is below the recommended 500 eV.", "changed_orbitals": "An atom's p, d or f electrons moved to other orbitals or atoms between two SCF runs.", "neb_end_point": "The first end point is at least 0.270 eV higher than another geometry on the same side of the energy maximum, so the barrier from this end point is underestimated.", "lost_moment": "An atom or the cell lost its initial magnetic moment."}, "run_times": ["a first look at one charge, with several r²SCAN relaxations side by side, in our DFT code (97 atoms): 416 s on 16 vCPUs (AMD EPYC).", "a stretch of the search, which is many r²SCAN relaxations and elastic bands, in our DFT code, 10 runs (97 to 241 atoms): 1,642 to 6,694 s each on 16 vCPUs (AMD EPYC).", "r²SCAN single point, in our DFT code, 2 runs (97 atoms): 41 s each on 16 vCPUs (AMD EPYC).", "r²SCAN single point, at the higher cutoff and on the finer mesh, in our DFT code, 5 runs (241 atoms): 118 to 139 s each on 16 vCPUs (AMD EPYC).", "relaxations in r²SCAN and then in HSE06, in our DFT code, 2 runs (97 atoms): 178 to 188 s each on 16 vCPUs (AMD EPYC).", "elastic bands in r²SCAN and then in HSE06, with their ends' relaxations, in our DFT code, 3 runs (97 atoms): 776 to 1,046 s each on 16 vCPUs (AMD EPYC).", "HSE06 single point, in our DFT code (97 atoms): 144 s on 16 vCPUs (AMD EPYC).", "r²SCAN single points that test a closed shell against spin-polarised states, in our DFT code (241 atoms): 522 s on 16 vCPUs (AMD EPYC).", "r²SCAN and HSE06 single points that test a closed shell against spin-polarised states, in our DFT code, 2 runs (97 atoms): 854 to 2,214 s each on 16 vCPUs (AMD EPYC, Intel Xeon)."]}